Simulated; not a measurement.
{"step": "ZnBr* + H* → Zn* + HBr*", "face": "W(110)", "about": "Part of a network of reactions for the thermal atomic layer deposition of W on itself. The slab was cut from the crystal at rev-vdW-DF2's lattice (a = 3.172 Å), and is 6.7 Å thick, with its lowest 50% of atoms held. In rev-vdW-DF2's tests of this slab with Cl, CO and an adatom, a finer k-mesh than the energies' moved an energy of adsorption by up to 0.04 eV (2.1%), a wider cell (where the site was the same) by 0.010 eV (0.5%), and more held layers by 0.02 eV (0.8%), where the percentages are of those energies' mean size.", "method": "Plane-wave PAW DFT in our DFT code. rev-vdW-DF2 made the structures and vibrations, from starts that learned potentials proposed, and r²SCAN+rVV10, optB88-vdW and RPBE are single points on those structures. optB88-vdW is close kin to rev-vdW-DF2, so their agreement shows little, and RPBE has no dispersion, so it binds large fragments too weakly. A star marks what is adsorbed. Each fragment is alone in its cell on a clean face, where a film that grows is crowded and rough. Energies are electronic, with no zero-point energy unless they say so. The slab is W64, with its lowest 32 atoms held, in a cell of 1.14 nm² by 25 Å, with a dipole correction. Its k-mesh is 3×3 for structures and 3×3 for energies, which are extrapolated from a Gaussian smearing of 0.2 eV. Each energy had a search for lower electronic states. rev-vdW-DF2's also tested for a magnet, and the other methods have spin only where it found one. Wavenumbers are with the slab held still, so by the reduced mass the stretch of a bond to one of its atoms is too low, by up to about half where that atom is much the lighter. Reactants and products are each at their lowest found, and apart, from runs that aren't among those timed here. Atoms count as bonded within 1.22 times the sum of their covalent radii plus 0.1 Å, and hollows of different stacking aren't told apart.", "search": "The learned potential PET-MAD began 36 scans and 80 guesses with the bonds half made, and refined the lowest, which it also tried at 24 other places. Another learned potential climbed from 32 copies of the lowest tops. DFT tried 2 of the lowest paths, and a lower one may exist. Moves between sites and conformers are taken to be faster than the step. One calculator jumped between all these structures, which is the likely cause of any warning on its trajectory's energy.", "known_errors": ["Against 15 barriers of small molecules on Ru, Rh, Ir and NiAl, derived from measurements (three are those of functionals that match molecular beams, one of them RPBE), the mean absolute error was 0.41 eV (46% of the mean size) in rev-vdW-DF2, 0.50 (55%) in r²SCAN+rVV10, 0.35 (39%) in optB88-vdW and 0.16 (18%) in RPBE. On average rev-vdW-DF2 put the 7 from the gas 0.56 eV (77%) too low, the 5 splittings on the surface 0.29 eV (31%) too low and the 3 recombinations 0.28 eV (22%) too high. In rev-vdW-DF2, 29 differences between them of over 0.2 eV (0.87 on average) were 58% off, and 86% had the right sign. So rev-vdW-DF2 missed our pass mark (0.2 eV and 25%, with differences under 50% off and 85% right in sign). RPBE met it. Trends between faces are barely tested. No measured case had a halogen, a precursor or a large ligand, or was on Mo or a silicide.", "In all 26 whole reactions that were checked against tabulated enthalpies (of metal halides, carbonyls and RuO₄), all four methods put the way from the gaseous precursor to the film too far uphill, by a mean 1.6 to 1.9 eV a molecule (47% to 57% of the mean size). Their spread doesn't show this error, and how it's shared among the steps is unknown.", "A random 162 steps were searched again on PET-MAD alone, about three times as hard and from another seed. In rev-vdW-DF2 its top was over 0.1 eV lower (about 14% of a typical barrier) in 24, and that much higher in 11. Only 10 of the lower ones were converged saddles that lead to the products, and those were at most 0.5 eV lower.", "As a test of the program alone, VASP made r²SCAN+rVV10 single points on the same structures for 1099 steps of smaller fragments without spin. Its barriers differed from our DFT code's by a mean 0.004 eV (0.6% of their mean size), and by at most 0.03."], "outcome": "On the lowest proposed path DFT found no saddle, and its products relaxed straight back to the reactants. The path may rise further, so the barrier is a lower bound for it. The top is no stationary point: DFT relaxed it with its reacting coordinates held where PET-MAD's path was highest, and with springs on any other bond within the adsorbate that was about to part.", "top_above_the_reactants_eV": {"rev-vdW-DF2": 2.08, "r²SCAN+rVV10": 2.32, "optB88-vdW": 2.06, "RPBE": 1.89, "range": "0.43 eV, 21% of their mean size (0.26 eV without RPBE)"}, "reaction_energy_eV": {"rev-vdW-DF2": 1.98, "r²SCAN+rVV10": 2.2, "optB88-vdW": 1.98, "RPBE": 1.9, "range": "0.30 eV, 15% of their mean size (0.22 eV without RPBE)", "signs": "agree"}, "rates": {"about": "By transition-state theory, at kT/h over the highest in free energy of the top and the two sides, with no tunnelling, diffusion or count of equivalent paths. Where two fragments meet, a constant is per site, and is to be multiplied by both coverages. The adsorbate's atoms vibrate harmonically on a rigid slab, with imaginary modes and those under 50 cm⁻¹ raised to that, which understates the entropy of what is loosely bound.", "°C": [200, 300, 400], "forward": {"rev-vdW-DF2_zero_point_change_to_the_top_eV": -0.05, "rev-vdW-DF2_prefactor_over_the_top_at_300_°C_per_s": "9.5e+13", "log10_rate_constant_per_s": {"rev-vdW-DF2": [-7.8, -3.9, -1.2], "r²SCAN+rVV10": [-10.4, -6.0, -3.0], "optB88-vdW": [-7.6, -3.8, -1.0], "RPBE": [-6.3, -2.6, 0.0], "range": [4.1, 3.4, 3.0], "range_without_RPBE": [2.8, 2.2, 2.0]}}, "backward": {"rev-vdW-DF2_zero_point_change_to_the_top_eV": -0.04, "rev-vdW-DF2_prefactor_over_the_top_at_300_°C_per_s": "1.0e+13", "log10_rate_constant_per_s": {"rev-vdW-DF2": [12.3, 12.5, 12.6], "r²SCAN+rVV10": [12.1, 12.3, 12.5], "optB88-vdW": [12.5, 12.6, 12.7], "RPBE": [13.0, 13.1, 13.1], "range": [0.9, 0.8, 0.6], "range_without_RPBE": [0.4, 0.3, 0.2]}}}, "in_rev-vdW-DF2": {"apart": {"ZnBr*": "Zn to 3 W; Br to 1 W", "H*": "H to 3 W", "Zn*": "Zn to 4 W", "HBr*": "Br to 1 W"}, "along_the_path": {"before": {"eV_against_the_top_on_the_structures_mesh": -1.92, "parting_Zn1–Br2_Å": 2.46, "forming_Br2–H3_Å": 2.88, "bonded": "Zn to 3 W; Br to 1 W; H to 3 W"}, "top": {"eV_against_the_top_on_the_structures_mesh": 0.0, "parting_Zn1–Br2_Å": 3.95, "forming_Br2–H3_Å": 1.46, "bonded": "Zn to 4 W"}}, "at_the_top": {"bonds_to_the_slab_Å": {"Zn1–W(s)": [2.62, 2.63, 2.9, 3.1]}, "own_bonds_Å": {"Br2–H3": 1.46}, "bader_charge_e": -0.14, "bader_charges_e": {"Zn1": 0.02, "Br2": -0.22, "H3": 0.06}, "work_function_eV": {"clean": 5.02, "with_it": 4.98}, "d_band_centre_of_the_bonded_atoms_when_clean_eV": 0.0, "largest_move_of_a_slab_atom_Å": 0.05, "wavenumbers_cm-1": "327i 71i 9 32 37 102 156 195 1951", "structure_Å": "Zn1 0.00 0.00 2.03; Br2 2.55 -2.59 3.59; H3 2.85 -2.46 2.16; W(s) 1.06 1.26 -0.01; W(s) 1.93 -1.36 0.03; W(s) -1.72 1.22 0.04; W(s) -0.83 -1.41 -0.02"}}, "run_times": ["a search for a fragment's poses with the learned potential PET-MAD (66 atoms): 102 s on 16 vCPUs (AMD EPYC).", "a search for a step's saddles with the learned potential PET-MAD (67 atoms): 1,961 s on 16 vCPUs (Intel Xeon).", "rev-vdW-DF2 search for a saddle and its ends in our DFT code, with the learned potential PET-MAD choosing the steps (67 atoms): 3,782 s on 16 vCPUs (AMD EPYC).", "rev-vdW-DF2 relaxation of a slab in our DFT code (64 atoms): 78 s on 16 vCPUs (Intel Xeon).", "rev-vdW-DF2 single point on a slab in our DFT code, with a search for lower electronic states, 3 runs (64 to 67 atoms): 122 to 322 s each on 16 vCPUs (AMD EPYC, Intel Xeon).", "r²SCAN+rVV10 single point on a slab in our DFT code, with a search for lower electronic states, 2 runs (64 to 67 atoms): 151 to 365 s each on 16 vCPUs (AMD EPYC, Intel Xeon).", "optB88-vdW single point on a slab in our DFT code, with a search for lower electronic states, 2 runs (64 to 67 atoms): 45 to 155 s each on 16 vCPUs (AMD EPYC, Intel Xeon).", "RPBE single point on a slab in our DFT code, with a search for lower electronic states, 2 runs (64 to 67 atoms): 29 to 171 s each on 16 vCPUs (AMD EPYC, Intel Xeon).", "searches for saddles and their ends with a learned potential, and not DFT (67 atoms): 30 s on one shared H100.", "rev-vdW-DF2 force constants of an adsorbate by finite differences in our DFT code (67 atoms): 506 s on 16 vCPUs (Intel Xeon)."]}